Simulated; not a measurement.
{"formula": "TiIr4Al5", "space_group": "P4/mmm", "property": "magnetic moments under pressure", "method": {"name": "r²SCAN, from cells of slightly less and more volume with the shape and atoms relaxed, at 0 K", "program": "dft", "known_error": "In our tests of r²SCAN on three strongly magnetic metals, the net moment's fall with pressure was within 12% of the measured one in two of them, but three times too small in YFe₂, and in 29 crystals whose d ln m/d ln V was 1 or more, another meta-GGA found no magnetic order in half, and typically differed by a factor of two in the rest."}, "notes": ["The values leave out spin–orbit coupling."], "caution": "The crystal's structure or ground state is in some doubt; see the notes after the results.", "structure": {"cell": {"a": 2.954, "c": 16.024}, "sites": [["Ti", "1a", 0, 0, 0], ["Ir", "2g", 0, 0, 0.2151], ["Ir", "2g", 0, 0, 0.4055], ["Al", "1d", 0.5, 0.5, 0.5], ["Al", "2h", 0.5, 0.5, 0.1188], ["Al", "2h", 0.5, 0.5, 0.3091]], "relaxed_in": "r²SCAN", "starting_structure": "a calculated one from the Alexandria database"}, "values": {"log_moment_slope_with_log_volume": 6.83, "hydrostatic_bulk_modulus_GPa": 192}, "ground_state": {"method": "r²SCAN", "program": "dft", "energy_above_hull_meV_per_atom": 63, "magnetic_order": "antiferromagnetic"}, "notes_on_the_results": {"notes": ["With 2% less and more volume (steps of 0.02 in ln V), and the shape and atoms relaxed, in the same magnetic order, the pressure changes by +4.03 and −3.64 GPa, which is a bulk modulus of 192 GPa. Each 1% of volume changes a by 0.22% and c by 0.57%.", "The integral of the spin density's size, which is 0.07 μB per atom, changes by −14.00% when squeezed and by +13.32% when stretched, so d ln m/d ln V is 6.83.", "The remaining notes are on the crystal's structure and ground state.", "Only some starts reach its moments, and DFT often gives such a metal moments that the real one lacks, so this one's may not be real."]}, "run_times": {"this_property": ["r²SCAN relaxation in a fixed cell, 5 runs (20 atoms, 324 k-points, spin-polarised): from 22 s to 75 s (both of those: 4 steps) on 16 vCPUs, summing to 3.8 min."]}}